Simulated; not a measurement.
{"molecule": "AlHI2", "what": "The cross section and rate for the ionisation of hydridodiiodoaluminium by electrons, with its polarisability, in the gas", "formula": "HAlI2", "about": "Each species is calculated as one molecule in vacuum, in its lowest form found. Molecules are chosen to fill series, and some have never been made.", "series": ["The ions of MHI2, in the gas", "The ions of AlI2X, in the gas", "The ions of AlHX2, in the gas", "The ions of AlH₃₋ₙIₙ, in the gas", "The ions of AlHIₙ, in the gas"], "method": {"structure": "The lowest form found of the neutral, a singlet, from starts that the learned potential OrbMol-v2 proposed. It was relaxed in ωB97X-D3(BJ), in PySCF.", "cross_section": "The binary-encounter-Bethe (BEB) model of Kim and Rudd (Phys. Rev. A 50, 3954), a formula with no fitted constant, on the binding and kinetic energies of Hartree–Fock orbitals from PySCF 2.15.1. Those are in def2-TZVP. The level with the largest share (92%) of the orbital that ωB97X-D3(BJ)'s ion lacks is moved to ωB97M-V's vertical ionisation energy, as is any that lies above that, and the others keep Hartree–Fock's energies, which are often too deep. The rates depend strongly on those levels, so they're rougher than the peak. It's the total over all the ions that a collision gives, but leaves out excitation followed by autoionisation. Orbitals of like energies are listed together. Atoms beyond Ne have that basis uncontracted, and SBKJC core potentials, after Huo and Kim (Chem. Phys. Lett. 319, 576). Ionisation from those cores is left out.", "on_G₀W₀'s_levels": "The same sum, on ωB97X-D3(BJ)'s orbitals in that basis, with their binding energies from PySCF's G₀W₀ (density-fitted, by analytic continuation), and with no level moved. Each estimates a band of the photoelectron spectrum, without spin–orbit coupling, though beyond about 20 eV a real band often breaks up into satellites. Levels that DFT puts deeper than 40 eV only keep DFT's energies, and are marked so. A level's make-up is Löwdin's, in the free atoms' orbitals.", "dipole_and_polarisability": "ωB97M-V without its VV10 term, in PySCF, with all electrons in x2c-TZVPPall and diffuse functions. The polarisability is the electronic part alone, from the dipole in small static fields."}, "checks_against_measurements": ["On 13 measured peak cross sections of main-group molecules (etchants, CO2 and halides of Si, Ga, Ge and Sn), BEB on Hartree–Fock's levels is off by a mean of 1.54 Å² (20.6%), and it misses the limits that were set beforehand (20% in values, 50% in their differences, and 85% of those with the right sign). Its mean signed error is -9.8%, and its largest is 3.71 Å². Its differences between related molecules are 38% off, and 10 of the 11 that are clearly not zero have the right sign. On those 13, BEB on G₀W₀'s levels is off by 22.7%, and misses the limits too. On 7 more (alcohols, oxides of nitrogen and C2H2), which are too few to judge, the two are off by 12.5% and 20.6%, or 16.1% and 19.5% with a rough value for SiMe4.", "The rates, and the cross sections away from the peak, aren't checked.", "On 240 measured photoelectron bands up to 20 eV, of 50 small closed-shell molecules with no metal (matched in order), G₀W₀ is off by a mean of 0.24 eV (1.6%) and at most 1.0 eV, which passes the limit of 3% that was set beforehand. On 58 measured first bands of closed shells, many with heavy atoms, G₀W₀ is off by a mean of 0.15 eV (1.3%) and at most 0.5 eV, which passes the limit of 3% that was set beforehand. Radicals' aren't checked.", "On 16 measured polarisabilities (of hydrides, halides, three metallocenes and OsO4), ωB97M-V is off by a mean of 0.31 Å³ (3.6%), which passes the limit of 6% that was set beforehand, as do its trends. It had no case like this one, so this counts as unchecked."], "vertical_ionisation_energy_eV": {"ωB97M-V": 9.71, "PBE0-D3(BJ)": 9.42, "r²SCAN-D4": 9.31, "B2GP-PLYP-D3(BJ)": 9.57, "CCSD(T)": 9.71}, "Hartree–Fock_orbitals_[binding_eV,kinetic_eV,electrons]": [[10.2, 13.6, 2, "moved to the ionisation energy"], [10.5, 13.0, 4], [11.0, 11.7, 2], [12.0, 13.4, 2], [12.5, 12.4, 2], [15.4, 9.8, 2], [24.6, 9.8, 4]], "BEB_cross_section_Å²": {"10 eV": 0.0609, "12 eV": 1.2, "15 eV": 3.95, "20 eV": 7.69, "30 eV": 11.6, "50 eV": 13.7, "70 eV": 13.3, "100 eV": 12.1, "200 eV": 8.66, "500 eV": 4.7, "1000 eV": 2.76}, "its_peak": {"eV": 54, "Å²": 13.7}, "BEB_rate_coefficient_for_Maxwellian_electrons_m³_per_s": {"kT = 2 eV": {"value": 6.2e-16, "with_the_methods'_highest_and_lowest_ionisation_energies": [6.2e-16, 6.9e-16]}, "kT = 3 eV": {"value": 4.8e-15, "with_the_methods'_highest_and_lowest_ionisation_energies": [4.8e-15, 5.1e-15]}, "kT = 5 eV": {"value": 2.8e-14, "with_the_methods'_highest_and_lowest_ionisation_energies": [2.8e-14, 2.9e-14]}, "kT = 10 eV": {"value": 1.2e-13, "with_the_methods'_highest_and_lowest_ionisation_energies": [1.2e-13, 1.3e-13]}}, "on_G₀W₀'s_levels": {"G₀W₀_levels_[binding_eV,kinetic_eV,electrons,make-up]": [[10.0, 13.8, 2, "99% I 5p"], [10.3, 13.3, 4, "93% I 5p"], [10.7, 11.8, 2, "86% I 5p"], [11.6, 13.4, 2, "84% I 5p"], [12.0, 12.3, 2, "45% I 5p, 26% H 1s"], [14.6, 9.8, 2, "33% Al 3s, 33% I 5p"], [21.3, 10.0, 4, "84% I 5s"]], "BEB_cross_section_Å²": {"10 eV": 0.00663, "12 eV": 1.36, "15 eV": 4.3, "20 eV": 8.2, "30 eV": 12.4, "50 eV": 14.5, "70 eV": 14.1, "100 eV": 12.7, "200 eV": 9.08, "500 eV": 4.91, "1000 eV": 2.88}, "its_peak": {"eV": 52, "Å²": 14.5}, "BEB_rate_coefficient_for_Maxwellian_electrons_m³_per_s": {"kT = 2 eV": 6.8e-16, "kT = 3 eV": 5.2e-15, "kT = 5 eV": 3e-14, "kT = 10 eV": 1.3e-13}, "agreement": "Its first level, at 9.97 eV, is within 1% of ωB97M-V's vertical ionisation energy without its spin–orbit shift. Its peak is 6% above that on Hartree–Fock's levels, and its rate at kT = 3 eV is 9% above theirs."}, "in_ωB97M-V": {"dipole_moment_D": 0.62, "mean_polarisability_Å³": 14.4}, "atoms_in_ωB97X-D3(BJ)_Å": "Al 0.000 0.000 0.000; H 0.381 -0.957 -1.177; I -0.019 2.417 -0.305; I -0.591 -0.887 2.191", "run_times": ["ωB97X-D3(BJ) relaxations of a neutral species, with its vibrations, and its single points in four functionals and with spin–orbit coupling, and its ions at that structure, its Hartree–Fock orbitals and its dipole in small fields, in PySCF (4 atoms): 270 s on 4 vCPUs (Intel Xeon).", "ωB97X-D3(BJ) single points of a neutral and its cation, with the neutral's Hartree–Fock orbitals and G0W0 levels, in PySCF (4 atoms): 47 s on 4 vCPUs (Intel Xeon)."]}